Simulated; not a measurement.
{"formula": "Ag5BiO5", "space_group": "C2/m", "property": "band gap", "method": {"name": "HSE06, without phonons or spin–orbit coupling, but for the values that name the coupling", "program": "dft", "known_error": "In our tests HSE06 closed several narrow gaps, of up to 0.3 eV, and an optical one of 0.75 eV. A zero can also be false where the real crystal has a lower symmetry."}, "notes": ["The calculation keeps the crystal's symmetry, so it could miss a gap that needs orbitals or charges to order, or atoms to pair.", "The change that spin–orbit coupling makes to the gap is from HSE06 made self-consistent with it."], "structure": {"cell": {"a": 11.528, "b": 4.38, "c": 7.129, "beta": 117.1}, "sites": [["Ag", "2a", 0, 0, 0], ["Ag", "4i", 0.3642, 0, 0.1055], ["Ag", "4i", 0.3407, 0, 0.6905], ["Bi", "2c", 0, 0, 0.5], ["O", "2d", 0, 0.5, 0.5], ["O", "4i", 0.1191, 0, 0.3363], ["O", "4i", 0.1676, 0, 0.7924]], "relaxed_in": "r²SCAN", "starting_structure": "a calculated one from the Alexandria database"}, "values": {"band_gap_eV": 0.0, "band_gap_with_spin_orbit_eV": 0.0}, "ground_state": {"method": "r²SCAN", "program": "dft", "energy_above_hull_meV_per_atom": 49, "band_gap_eV": 0.0, "band_gap_with_spin_orbit_eV": 0.0, "magnetic_order": "none"}, "notes_on_the_results": {"notes": ["The bands touch, cross or nearly do, so any gap is under 0.05 eV.", "The band edges aren't followed once the gap has closed, so how far the bands overlap or have crossed is unknown.", "With the coupling, the bands touch or nearly do, so any gap is under 0.05 eV."]}, "run_times": {"this_property": ["HSE06 single point with band energies (11 atoms, 108 k-points, bands at 5 k-points): 43 s on 16 vCPUs (Intel Xeon).", "HSE06 single point (11 atoms, 108 k-points): 26 s on 16 vCPUs (Intel Xeon).", "r²SCAN+SOC single point with band energies (11 atoms, 200 k-points, with a search for the band edges over many further k-points): 32 s on 16 vCPUs (Intel Xeon).", "HSE06+SOC single point with band energies (11 atoms, 108 k-points, bands at 3 k-points): 5.8 min on 32 vCPUs (Intel Xeon).", "Together these used 3.5 vCPU-hours."]}}